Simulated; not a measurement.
{"formula": "Gd(CN2)Cl", "space_group": "P2_1/m", "property": "altermagnetism and spin splitting", "method": {"name": "r²SCAN", "program": "dft", "known_error": "Its classing of a given order agreed with a second analysis for all 137 antiferromagnets in our tests, so it is as sure as the calculated order and structure."}, "notes": ["These values belong to the calculated collinear order, which may well not be the real one, and another order would have others.", "The remaining notes are on the crystal's structure and ground state.", "The gap in r²SCAN is typically 20 to 30% too narrow, by our tests.", "r²SCAN can choose the wrong magnetic order, or give one to a crystal that really has none."], "values": {"is_altermagnet": false, "largest_spin_moment_within_a_sphere_μB": 6.91}, "structure": {"cell": {"a": 5.32, "b": 3.75, "c": 7.397, "beta": 98.35}, "sites": [["Gd", "2e", 0.1607, 0.25, 0.234], ["C", "2e", 0.3522, 0.25, 0.8574], ["N", "2e", 0.1267, 0.25, 0.8825], ["N", "2e", 0.5734, 0.25, 0.837], ["Cl", "2e", 0.7522, 0.25, 0.4667]], "relaxed_in": "r²SCAN", "starting_structure": "a calculated one, made by putting other elements into a structure from the Materials Project or the Crystallography Open Database and relaxing it with the learned potential PET-OMat"}, "ground_state": {"method": "r²SCAN", "program": "dft", "energy_above_hull_meV_per_atom": 0, "magnetic_order": "antiferromagnetic"}, "notes_on_the_results": {"notes": ["In the calculated order, spins are opposed in all of the Gd–Gd pairs at 3.75 Å and in half at 4.09 Å. The real crystal's pattern can be another.", "It isn't an altermagnet, since a translation takes one spin's atoms to the other's, which makes the two spins' bands the same at every k-point. None of the orders that were searched is one."]}}